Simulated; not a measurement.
{"material": "amorphous SiO₂/largely crystalline HfO₂ with an oxide layer of 75% Ga and 25% Mo", "family": "dipole layers between amorphous silica and largely crystalline hafnia", "design": {"dopant": "Mo", "codopant": "Ga", "share": 75}, "added_cations_1e14_per_cm2": {"Ga": 5.44, "Mo": 1.81}, "method": "Learned potentials made this structure. NEP89 quenched the two films, and PET-MAD relaxed them, and then, with every mass set to 25 u, melted the middle of the stack at 5000 K, held it at 3200 K for 4.5 ps, cooled it to 1400 K in 9 ps and then to 100 K, and relaxed it. r²SCAN at 500 eV (PAW, Γ point, dipole correction) then relaxed it for up to 12 steps, towards 0.12 eV/Å. Atoms tagged 0 stayed where the potentials put them, and those tagged 2 moved as one body. The undoped stacks' and crystalline oxides' values were calculated beforehand in the DFT code, with the same PAW files. A threshold shift is the vacuum step of a blank, which is the same stack with a layer of HfO₂, less this stack's.", "check_against_measurements": "This method missed its check: for six elements, differences between mean shifts were 0.32 V off, where 0.25 was allowed and predicting no change gives 0.44. That supports a large change's direction, and not its size. The other quantities are unchecked. No measured shift was compared for Ga. No measured shift was compared for Mo.", "limits": "There is no silicon channel, gate metal or fixed charge, and the layer was put at the interface by hand. The potentials have no explicit long-range electrostatics. PET-MAD's energies favour large dipoles more than r²SCAN's do, so it probably exaggerates differences between layers. The slab's free faces can set its gap. The melt's height is fixed by an assumed volume for each oxide, which the added thickness mostly repeats.", "note": "This is one small glass. Its step scatters from glass to glass by 0.6 to 1.2 V, depending on the layer, so only the mean of many is a prediction. A state's shares are as the DFT code divides it among the atoms, and another division would give other shares.", "zero_of_the_shifts": "The blank only adds HfO₂ to HfO₂, which should shift nothing, yet its vacuum step lies 0.26 ± 0.05 V from that of the stack with no layer, for an unknown cause. So the zero of these shifts is unsure by about that much, and those from the blank were mostly more negative than the measured ones.", "threshold_shift_of_all_cells_V": {"mean": 0.204, "standard_error": 0.068, "cells": 126, "mean_from_the_stack_with_no_layer": 0.467}, "r2SCAN": {"vacuum_step_hafnia_less_silica_eV": -1.852, "slab_gap_eV": 2.25, "highest_filled_state_shares": {"O": 0.96, "Si": 0.03, "Hf": 0.0, "Ga": 0.01, "Mo": 0.0}, "lowest_empty_state_shares": {"O": 0.4, "Si": 0.0, "Hf": 0.04, "Ga": 0.0, "Mo": 0.56}, "threshold_shift_V": 0.586, "largest_force_left_eV_per_angstrom": 0.096, "dopants": {"Ga": {"effective_coordination_number": 4.2, "oxygen_bond_angstrom": 1.886, "share_of_its_oxygens_on_Si": 0.3, "share_of_its_oxygens_on_Hf": 0.7}, "Mo": {"effective_coordination_number": 4.19, "oxygen_bond_angstrom": 1.799, "share_of_its_oxygens_on_Si": 0.11, "share_of_its_oxygens_on_Hf": 0.78}}, "Si_O_Si_bridges": 42, "oxygens_on_one_Si": 12, "O_O_bonds": 0}, "structure_from_the_learned_potentials": {"cell_angstrom": [10.5, 10.5, 29.0], "elements": "O O Si O O O O O O Si Si O Si Si Si O O O Si O O O Si O O O Si Si O O Si O O O Si O Si O O Si O O O O O Si O Si O Si Si O O Si Si Si O O O O O Si O O O O Si Si O O O O Hf O O Hf Hf O O Hf O O O Hf O O O O O O O O O Hf O O O Hf Hf O O Hf O Hf O O Hf O Hf O Hf O O O Hf O Hf Hf O O O O O Hf Hf O Hf Hf Hf Hf O O O O O O Hf O O O O Hf O O Ga Mo O O Ga O O O Ga Ga O O O Ga O O O O O O O Mo Ga", "tags": "01111011100000101111101111100001011011100010001001100011011011101101010121122121111122211211222211222111122221212111122222112112111111221122222211111111111111111111111", "positions_angstrom": [[4.499, 5.243, 8.015], [1.729, 3.045, 10.001], [7.672, 6.959, 14.254], [3.335, 8.971, 14.242], [2.101, 7.404, 16.812], [5.368, 9.921, 7.845], [8.237, 5.401, 14.457], [10.174, 1.298, 11.271], [7.787, 5.4, 11.072], [0.792, 3.009, 8.666], [7.914, 2.068, 6.392], [8.447, 5.785, 8.525], [2.76, 0.124, 5.651], [0.438, 2.083, 5.881], [7.735, 6.434, 9.823], [2.792, 8.955, 5.238], [2.433, 7.682, 12.135], [0.916, 7.834, 14.451], [1.901, 8.595, 13.362], [8.434, 7.799, 10.314], [1.052, 9.854, 12.755], [0.823, 3.657, 5.496], [5.168, 10.026, 10.686], [5.906, 0.781, 9.878], [8.92, 9.841, 11.983], [7.775, 2.779, 11.04], [1.241, 3.764, 11.406], [3.788, 9.513, 8.039], [1.086, 4.467, 7.947], [6.609, 2.054, 5.386], [2.963, 7.455, 6.069], [6.175, 6.685, 9.445], [4.731, 3.863, 5.761], [6.572, 4.042, 12.999], [4.965, 5.602, 9.531], [4.02, 1.155, 5.233], [3.046, 6.252, 11.662], [9.869, 1.071, 13.847], [6.41, 9.079, 11.281], [8.201, 5.135, 7.068], [9.337, 1.757, 5.638], [6.716, 5.608, 6.499], [10.143, 3.849, 11.55], [8.079, 3.522, 7.096], [2.84, 0.066, 7.27], [6.01, 0.874, 8.261], [5.574, 4.303, 10.376], [5.057, 2.26, 5.919], [9.622, 5.495, 6.298], [9.371, 2.627, 10.792], [6.865, 4.104, 11.38], [3.342, 8.028, 7.546], [1.396, 0.926, 5.191], [5.08, 5.308, 6.486], [7.291, 4.067, 14.478], [1.527, 6.657, 15.443], [7.493, 1.018, 7.582], [1.712, 2.799, 12.654], [4.395, 10.46, 12.023], [1.676, 6.366, 6.086], [3.67, 6.312, 10.17], [7.955, 8.618, 11.652], [9.762, 2.848, 9.237], [4.261, 6.503, 5.688], [3.922, 9.493, 9.703], [0.757, 5.284, 15.666], [0.707, 5.04, 6.435], [10.156, 0.238, 12.526], [0.707, 1.94, 7.463], [1.788, 5.238, 11.598], [5.08, 1.998, 7.532], [3.58, 3.804, 14.78], [9.008, 4.758, 22.27], [1.466, 2.233, 19.836], [3.64, 0.932, 18.608], [3.756, 2.171, 23.375], [7.256, 2.172, 23.377], [1.822, 7.257, 19.756], [5.506, 6.12, 23.75], [3.19, 1.331, 16.612], [8.969, 0.223, 16.335], [7.451, 2.491, 17.836], [7.407, 5.022, 18.072], [7.071, 1.285, 19.64], [0.252, 8.895, 21.994], [9.009, 3.316, 23.799], [3.756, 8.894, 21.991], [4.812, 6.966, 16.263], [6.091, 6.963, 13.956], [3.76, 6.172, 21.792], [5.507, 5.714, 20.199], [4.424, 2.661, 12.428], [7.251, 8.893, 21.992], [9.001, 10.007, 22.277], [7.254, 6.174, 21.792], [9.002, 0.872, 23.75], [10.438, 8.05, 18.133], [0.045, 6.43, 19.609], [5.504, 10.01, 22.28], [7.261, 3.644, 21.984], [2.005, 3.313, 23.793], [8.715, 9.116, 18.432], [2.408, 4.697, 20.136], [7.104, 0.951, 16.064], [8.889, 7.594, 19.94], [0.257, 6.174, 21.79], [5.509, 4.76, 22.268], [5.505, 0.875, 23.756], [0.253, 7.417, 23.38], [8.989, 10.238, 20.097], [3.755, 7.418, 23.38], [5.518, 2.684, 19.504], [9.0, 8.562, 23.804], [4.238, 4.672, 18.31], [9.032, 3.75, 18.373], [0.282, 0.187, 18.194], [7.33, 6.312, 19.67], [0.255, 2.171, 23.374], [2.004, 6.118, 23.746], [3.759, 3.642, 21.982], [2.005, 0.872, 23.747], [0.252, 0.923, 21.791], [5.744, 10.28, 20.152], [5.842, 3.736, 17.48], [7.251, 7.418, 23.381], [7.175, 0.029, 18.065], [1.757, 8.894, 18.406], [2.004, 10.005, 22.275], [4.676, 5.703, 14.467], [3.651, 6.255, 19.6], [5.184, 2.015, 16.591], [8.937, 4.993, 20.142], [1.508, 2.039, 15.57], [3.806, 8.294, 18.85], [3.762, 0.923, 21.793], [2.004, 8.561, 23.803], [3.449, 2.966, 19.431], [2.516, 3.013, 17.617], [7.252, 0.924, 21.794], [0.257, 3.643, 21.98], [5.502, 8.565, 23.809], [2.008, 4.757, 22.268], [9.005, 6.12, 23.748], [5.507, 3.318, 23.795], [4.791, 10.148, 13.726], [0.257, 0.992, 19.773], [5.148, 9.493, 16.815], [7.853, 7.765, 15.676], [1.093, 3.806, 16.665], [3.689, 1.009, 14.528], [7.043, 7.864, 18.325], [4.201, 5.618, 12.554], [3.601, 8.425, 16.103], [4.769, 9.886, 18.661], [9.193, 2.186, 19.713], [2.524, 9.913, 16.778], [0.195, 4.947, 18.263], [6.304, 7.96, 16.608], [6.066, 4.502, 15.548], [1.576, 10.066, 20.15], [2.881, 6.358, 14.663], [7.744, 2.632, 15.032], [8.262, 7.656, 12.932], [9.981, 2.884, 16.819], [6.338, 10.396, 14.583], [3.25, 2.545, 13.602], [10.214, 1.388, 15.589]]}, "structure_after_r2SCAN": {"cell_angstrom": [10.5, 10.5, 29.0], "elements": "O O Si O O O O O O Si Si O Si Si Si O O O Si O O O Si O O O Si Si O O Si O O O Si O Si O O Si O O O O O Si O Si O Si Si O O Si Si Si O O O O O Si O O O O Si Si O O O O Hf O O Hf Hf O O Hf O O O Hf O O O O O O O O O Hf O O O Hf Hf O O Hf O Hf O O Hf O Hf O Hf O O O Hf O Hf Hf O O O O O Hf Hf O Hf Hf Hf Hf O O O O O O Hf O O O O Hf O O Ga Mo O O Ga O O O Ga Ga O O O Ga O O O O O O O Mo Ga", "tags": "01111011100000101111101111100001011011100010001001100011011011101101010121122121111122211211222211222111122221212111122222112112111111221122222211111111111111111111111", "positions_angstrom": [[4.499, 5.243, 8.015], [1.669, 3.106, 10.031], [7.346, 7.237, 14.212], [2.987, 9.152, 14.141], [1.609, 7.68, 16.72], [5.368, 9.921, 7.845], [7.918, 5.697, 14.482], [9.943, 1.621, 11.547], [7.665, 5.611, 11.054], [0.792, 3.009, 8.666], [7.914, 2.068, 6.392], [8.447, 5.785, 8.525], [2.76, 0.124, 5.651], [0.438, 2.083, 5.881], [7.698, 6.558, 9.741], [2.792, 8.955, 5.238], [2.189, 7.917, 11.999], [0.561, 8.038, 14.276], [1.592, 8.786, 13.23], [8.341, 7.948, 10.25], [0.786, 10.075, 12.665], [0.823, 3.657, 5.496], [5.04, 10.139, 10.667], [5.851, 0.848, 9.872], [8.696, 10.03, 11.839], [7.636, 3.005, 10.935], [1.087, 4.065, 11.242], [3.788, 9.513, 8.039], [1.086, 4.467, 7.947], [6.609, 2.054, 5.386], [2.963, 7.455, 6.069], [6.165, 6.817, 9.279], [4.731, 3.863, 5.761], [6.404, 4.262, 12.922], [4.919, 5.797, 9.47], [4.02, 1.155, 5.233], [2.854, 6.525, 11.477], [9.432, 0.889, 14.049], [6.219, 9.131, 11.236], [8.201, 5.135, 7.068], [9.337, 1.757, 5.638], [6.716, 5.608, 6.499], [9.988, 4.156, 11.339], [8.079, 3.522, 7.096], [2.84, 0.066, 7.27], [6.01, 0.874, 8.261], [5.432, 4.528, 10.386], [5.057, 2.26, 5.919], [9.622, 5.495, 6.298], [9.237, 2.831, 10.753], [6.741, 4.315, 11.328], [3.342, 8.028, 7.546], [1.396, 0.926, 5.191], [5.08, 5.308, 6.486], [6.99, 4.36, 14.434], [1.101, 6.897, 15.343], [7.493, 1.018, 7.582], [1.513, 3.289, 12.623], [4.233, 10.649, 11.954], [1.676, 6.366, 6.086], [3.692, 6.63, 10.1], [7.779, 8.755, 11.564], [9.746, 2.801, 9.218], [4.261, 6.503, 5.688], [3.829, 9.577, 9.685], [0.255, 5.56, 15.532], [0.707, 5.04, 6.435], [9.842, 0.385, 12.594], [0.707, 1.94, 7.463], [1.602, 5.555, 11.175], [5.08, 1.998, 7.532], [3.334, 4.013, 14.727], [8.401, 5.306, 22.113], [0.966, 2.772, 19.817], [3.107, 1.225, 18.417], [3.15, 2.719, 23.218], [6.65, 2.72, 23.22], [1.288, 7.784, 19.612], [4.899, 6.668, 23.593], [2.692, 1.632, 16.463], [8.388, 0.525, 16.558], [6.944, 2.924, 17.757], [6.812, 5.476, 17.943], [6.5, 1.754, 19.522], [-0.354, 9.443, 21.837], [8.402, 3.864, 23.642], [3.149, 9.442, 21.834], [4.362, 7.237, 16.157], [5.761, 7.222, 13.901], [3.153, 6.72, 21.635], [4.91, 6.166, 20.04], [4.286, 2.87, 12.334], [6.644, 9.441, 21.835], [8.394, 10.555, 22.12], [6.647, 6.722, 21.635], [8.395, 1.42, 23.592], [9.937, 8.73, 18.05], [-0.533, 7.024, 19.456], [4.897, 10.558, 22.123], [6.654, 4.192, 21.826], [1.398, 3.861, 23.636], [8.107, 9.612, 18.199], [1.838, 5.197, 19.957], [6.542, 1.36, 15.983], [8.279, 8.11, 19.75], [-0.35, 6.722, 21.633], [4.902, 5.308, 22.111], [4.898, 1.423, 23.599], [-0.354, 7.965, 23.223], [8.388, 10.818, 19.818], [3.148, 7.966, 23.223], [4.932, 3.122, 19.347], [8.394, 9.11, 23.647], [3.675, 5.084, 18.141], [8.517, 4.297, 18.232], [0.012, 0.957, 17.977], [6.732, 6.806, 19.507], [-0.352, 2.719, 23.217], [1.397, 6.666, 23.589], [3.152, 4.19, 21.825], [1.398, 1.42, 23.59], [-0.354, 1.471, 21.634], [5.161, 10.776, 20.053], [5.312, 4.136, 17.391], [6.644, 7.966, 23.224], [6.336, 0.464, 17.944], [1.305, 9.457, 18.322], [1.397, 10.553, 22.118], [4.294, 5.976, 14.41], [3.073, 6.72, 19.39], [4.715, 2.355, 16.464], [8.33, 5.522, 20.006], [0.968, 2.319, 15.445], [3.327, 8.745, 18.667], [3.155, 1.471, 21.636], [1.397, 9.109, 23.646], [2.868, 3.445, 19.272], [2.002, 3.348, 17.457], [6.645, 1.472, 21.636], [-0.35, 4.191, 21.823], [4.895, 9.113, 23.652], [1.401, 5.305, 22.111], [8.398, 6.668, 23.591], [4.9, 3.866, 23.638], [4.402, 10.368, 13.691], [-0.276, 1.576, 19.596], [4.59, 9.793, 16.536], [7.461, 8.101, 15.611], [0.626, 4.015, 16.356], [3.23, 1.254, 14.378], [6.424, 8.342, 18.148], [3.838, 5.801, 12.508], [3.084, 8.694, 16.035], [4.421, 10.281, 18.431], [8.722, 2.757, 19.603], [1.972, 10.233, 16.544], [-0.465, 5.587, 18.115], [5.817, 8.312, 16.372], [5.715, 4.771, 15.435], [0.948, 10.582, 20.023], [2.457, 6.498, 14.616], [7.44, 2.917, 14.986], [8.023, 7.862, 12.901], [9.491, 3.25, 16.785], [5.951, 10.758, 14.496], [3.057, 2.834, 13.452], [9.692, 1.61, 15.684]]}, "run_times": ["melt and quench of 2 cells with the learned potential PET-MAD, 64 runs (167 atoms): 2,276 to 6,122 s each on 4 vCPUs (AMD EPYC, Intel Xeon).", "r²SCAN relaxation, 128 runs (167 atoms): 87 to 890 s each on 16 vCPUs (AMD EPYC, Intel Xeon).", "HSE06 single point, 4 runs (167 atoms): 673 to 1,024 s each on 16 vCPUs (AMD EPYC, Intel Xeon)."]}